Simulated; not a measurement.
{"series": "The residual resistivity of amorphous Co–Si", "what_changes": "the share of Si", "about": "These values are gathered from the members' own records, and the series may have further members that aren't given here. A pair of members is compared in the methods that have both. The methods disagree on it if two put it in opposite orders, each by more than any stated margin, and it's otherwise too close to tell if one is within that margin. Signs are counted likewise. A percentage is null where the mean size is within the margin. Agreement between methods doesn't show that they're right.", "quantities": [{"quantity": "the residual resistivity, in µΩ·cm", "methods_and_checks": ["The Kubo–Greenwood formula on plane-wave DFT in VASP, with our own extrapolation from an added scattering rate η to none, in three glasses of about 140 atoms that a learned potential quenched, with their atoms at rest after relaxations by a learned potential and then PBEsol. The cells' scatter leaves a value unsure by several per cent or more, in all the methods alike, so close members' order is unsure. We haven't tested the size of the glass's cell, or the speed of its quench. This method missed its lab check on glasses. r²SCAN (or PBEsol, for one with moments) was off by a factor of 1.5 on average, where our limit for passing is 1.35, against the measured resistivities of 14 amorphous alloys of transition metals with Si, Al or N. It was too low for 12 of them, and sevenfold too low for the richest in Si. It also put two of Ti with Si in the wrong order, among three pairs that differ only in composition. All were of two elements, only one had N, and none had Cu, Ru, Rh, Ir, B, C, O or two transition metals."], "members": [{"member": "20.0 at.% Si", "note": "Its moments began parallel, and its electrons' spins never flip. Unaligned moments or spin–orbit coupling could raise the value. r²SCAN tends to overestimate metals' moments. A glass began to crystallise in its first quench, and was cooled again faster.", "PBEsol": 93.5, "r²SCAN": 105.0, "LDA": 97.3}, {"member": "33.3 at.% Si", "note": "Its moments began parallel, and its electrons' spins never flip. Unaligned moments or spin–orbit coupling could raise the value. r²SCAN tends to overestimate metals' moments.", "PBEsol": 155.0, "r²SCAN": 180.0, "LDA": 152.0}, {"member": "50.0 at.% Si", "note": "Its moments began parallel, and its electrons' spins never flip. Unaligned moments or spin–orbit coupling could raise the value. r²SCAN tends to overestimate metals' moments. Above about 300 µΩ·cm, localisation and the functionals' too small gaps matter, so the true value may be far higher.", "PBEsol": 282.0, "r²SCAN": 363.0, "LDA": 275.0}, {"member": "66.7 at.% Si", "note": "Above about 300 µΩ·cm, localisation and the functionals' too small gaps matter, so the true value may be far higher. In our lab check, glasses with 65% of Si or more came out too low, by up to sevenfold. A relaxation stopped early, with forces of up to 0.26 eV/Å and pressures of up to 0.4 GPa.", "r²SCAN": 325.0, "PBEsol": 288.0, "LDA": 283.0}, {"member": "80.0 at.% Si", "note": "Its moments began parallel, and its electrons' spins never flip. Unaligned moments or spin–orbit coupling could raise the value. r²SCAN tends to overestimate metals' moments. In our lab check, glasses with 65% of Si or more came out too low, by up to sevenfold. A relaxation stopped early, with forces of up to 0.25 eV/Å and pressures of up to 0.1 GPa.", "PBEsol": 196.0, "r²SCAN": 227.0, "LDA": 196.0}], "agreement": {"margin": 10.0, "all methods": {"on_each_member's_sign": {"agree": 5, "disagree": 0}, "on_each_pair's_order": {"agree": 9, "disagree": 0, "too_close_to_tell": 1}}, "r²SCAN against PBEsol": {"on_each_member's_sign": {"agree": 5, "disagree": 0}, "on_each_pair's_order": {"agree": 9, "disagree": 0, "too_close_to_tell": 1}, "mean_difference": 37.1, "mean_absolute_difference_as_percent_of_the_mean_size": 18.3, "mean_absolute_difference_in_changes_between_members_as_percent_of_their_mean_size": 29.3}, "LDA against PBEsol": {"on_each_member's_sign": {"agree": 5, "disagree": 0}, "on_each_pair's_order": {"agree": 9, "disagree": 0, "too_close_to_tell": 1}, "mean_difference": -2.24, "mean_absolute_difference_as_percent_of_the_mean_size": 1.9, "mean_absolute_difference_in_changes_between_members_as_percent_of_their_mean_size": 5.2}}}]}